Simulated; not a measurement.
{"formula": "Ca2Ag4Zn3In", "space_group": "P-4m2", "property": "relaxed structure and formation energy", "method": {"name": "r²SCAN", "program": "dft", "known_error": "On alloys and other crystals with few anions or none in our tests, it missed measured formation enthalpies by 0.05 eV per atom and volumes by 1.5% on average. Its competing phases and elements may have used any of our builds. Put on one zero, their energies agreed within 0.13 meV per atom in nine of ten, but about one magnetic run in fifty ended in another state."}, "notes": ["A learned potential took the relaxation's first steps, and DFT finished it. No distortion of lower symmetry was looked for, except any that an order of spins or orbitals brings, so the crystal may be unstable against one.", "The hull is built from a list of measured and predicted phases of these elements, in the same method. Most of those were relaxed by a learned potential and then loosely by DFT, which in a few left the potential's cell as it was.", "In our tests the cohesive energies of 22 transition metals missed by 0.4 eV per atom on average, and a compound carries its elements' errors in proportion.", "The states at the Fermi level are averaged over about 0.1 eV.", "A label such as Ag1 counts that element's sites, in the structure's order.", "The formation energy is relative to fcc Ca, fcc Ag, hcp Zn and tetragonal In.", "Our list of phases has no other structure of this formula, so none was compared."], "values": {"formation_energy_eV_per_atom": -0.215, "energy_above_hull_meV_per_atom": 68, "cohesive_energy_eV_per_atom": 2.46, "band_gap_eV": 0.0, "states_at_fermi_level_per_eV_per_atom": 0.43, "unenhanced_sommerfeld_coefficient_mJ_per_K2_per_mol_of_atoms": 1.01, "density_g_per_cm3": 6.5, "volume_Å3_per_atom": 21.02, "magnetic_order": "none", "dimensions_of_bonding": 3, "is_polar": false, "nearest_neighbours_Å": {"Ag–Zn": 2.53, "Ag–In": 2.77, "Ca–Ag": 3.22}, "neighbours": {"Ca": "8 Ag (4 at 3.22 and 4 at 3.58 Å), 6 Zn (4 at 3.27 and 2 at 3.67 Å) and 2 In at 3.67 Å", "Ag1 and Ag2": "4 Zn at 2.63 Å, 4 Ag at 2.99 Å and 4 Ca at 3.58 Å [distorted cuboctahedron]", "Ag3": "3 Zn (1 at 2.53 and 2 at 2.77 Å), 2 In at 2.77 Å and 4 Ca at 3.22 Å", "Zn1": "4 Ag at 2.77 Å, 4 In at 2.99 Å and 4 Ca at 3.67 Å [distorted cuboctahedron]", "Zn2": "5 Ag (1 at 2.53 and 4 at 2.63 Å) and 4 Ca at 3.27 Å", "In": "4 Ag at 2.77 Å, 4 Zn at 2.99 Å and 4 Ca at 3.67 Å [distorted cuboctahedron]"}, "lowest_mixture_of_other_formulas": [{"formula": "CaAg2Zn3", "space_group": "P6/mmm", "share_of_atoms": 0.477, "formation_energy_eV_per_atom": -0.238, "structure_is_from": "Alexandria"}, {"formula": "CaAgIn", "space_group": "Pnma", "share_of_atoms": 0.3, "formation_energy_eV_per_atom": -0.455, "structure_is_by_analogy": true}, {"formula": "CaAg8Zn4", "space_group": "I4/mmm", "share_of_atoms": 0.2, "formation_energy_eV_per_atom": -0.14, "structure_is_from": "OQMD"}, {"formula": "Ca2Ag7", "space_group": "Cmcm", "share_of_atoms": 0.023, "formation_energy_eV_per_atom": -0.218, "structure_is_from": "the Materials Project"}], "energy_above_that_mixture_meV_per_atom": 68}, "structure": {"cell": {"a": 4.224, "c": 11.783}, "sites": [["Ca", "2g", 0, 0.5, 0.2454], ["Ag", "1a", 0, 0, 0], ["Ag", "1b", 0.5, 0.5, 0], ["Ag", "2g", 0, 0.5, 0.652], ["Zn", "1c", 0.5, 0.5, 0.5], ["Zn", "2g", 0, 0.5, 0.8671], ["In", "1d", 0, 0, 0.5]], "relaxed_in": "r²SCAN", "before_relaxation": {"source": "a calculated one from the Alexandria database", "space_group": "P-4m2", "cell": {"a": 4.363, "c": 11.52}, "sites": [["Ca", "2g", 0, 0.5, 0.2406], ["Ag", "1a", 0, 0, 0], ["Ag", "1b", 0.5, 0.5, 0], ["Ag", "2g", 0, 0.5, 0.6504], ["Zn", "1c", 0.5, 0.5, 0.5], ["Zn", "2g", 0, 0.5, 0.8709], ["In", "1d", 0, 0, 0.5]]}}, "notes_on_the_results": {"notes": ["No lower state came from starting with parallel spins."]}, "run_times": {"relaxation_and_ground_state": ["The learned potential PET-MAD, first guess at the structure, which DFT may not use (10 atoms): 11 s on 4 vCPUs (AMD EPYC).", "r²SCAN single point, 5 runs (10 atoms): from 19 s (144 k-points, light settings) to 42 s (384 k-points) on 4 vCPUs (Intel Xeon), summing to 2.6 min.", "r²SCAN relaxation, 2 runs (10 atoms): 6 s (196 k-points, 5 steps) and 23 s (384 k-points, 6 steps) on 16 vCPUs.", "r²SCAN single point with band energies (10 atoms, 200 k-points, bands at 121 k-points): 16 s on 16 vCPUs (Intel Xeon).", "Together these used 23 vCPU-minutes."]}}